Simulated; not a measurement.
{"formula": "La2PtZn3Ga4", "space_group": "P-4m2", "property": "orbital make-up of the electronic states", "method": {"name": "r²SCAN, with Löwdin's projections of the states", "program": "our DFT code", "known_error": "In our tests on 61 crystals, our DFT code and VASP agreed within 0.05 eV on a centre and 1 point on a share nine times in ten, but another choice of orbitals often changes a share by 10 to 60% of itself, and typically moves a centre by 0.1 eV, or by 0.3 for an early metal's d and 0.7 for a metal's p."}, "notes": ["Our DFT code projects the states on free atoms' orbitals, made orthogonal by Löwdin's method, and our own script averages over energy, so counts and shares are approximate.", "A shell's centre is the mean energy of the middle 80% of its filled states, over all its element's atoms, and its marks are the means around their 10% and 90% points. Its count includes its share of the bonds, so a formally empty shell has one too.", "In our tests against measurement (in arXiv:1505.05245 and arXiv:2007.11150), r²SCAN put the d states of Zn and Cd 1.6 to 3.2 eV too high.", "Energies are from the Fermi level, and states are counted down to −12 eV, or −17 for La 5d, Zn 3d, Ga 4s and Ga 4p. A shell may have gaps between its marks, so its centre is a mean and needn't be a level. Weight in a distant band can pull a mark far out, and the centre too.", "Densities of states are of both spins, and are converged to about 5%, except beside narrow peaks and in dips. Those at the Fermi level are averaged over about 0.1 eV, so beside a steep edge they take in its tail.", "The rest of the states lies in shells that aren't named, such as most elements' outer s, or in no orbital, as between the atoms. Most metals' empty p shells aren't projected on, so their neighbours' counts and shares take in part of that weight.", "The d shell of La is wide enough to take in part of the neighbours' states, so its weight in the filled states and at the Fermi level can be too high.", "The f shell of La is empty in the free atom, so its count is mixed in from other states, and its weight in the filled states and at the Fermi level depends much on the projection.", "These states are calculated without spin–orbit coupling, which would split Pt 5d."], "structure": {"cell": {"a": 4.314, "c": 10.478}, "sites": [["La", "2g", 0, 0.5, 0.2476], ["Pt", "1a", 0, 0, 0], ["Zn", "1b", 0.5, 0.5, 0], ["Zn", "2g", 0, 0.5, 0.6332], ["Ga", "1c", 0.5, 0.5, 0.5], ["Ga", "1d", 0, 0, 0.5], ["Ga", "2g", 0, 0.5, 0.8715]], "relaxed_in": "r²SCAN", "starting_structure": "a calculated one from the Alexandria database"}, "values": {"filled_shells": {"La 5d": {"electrons_per_atom": 2.3, "centre_eV": -2.29, "lower_mark_eV": -7.0, "upper_mark_eV": -0.3}, "La 4f": {"electrons_per_atom": 0.2, "centre_eV": -1.68, "lower_mark_eV": -5.0, "upper_mark_eV": -0.2}, "Pt 5d": {"electrons_per_atom": 9.0, "centre_eV": -3.3, "lower_mark_eV": -4.8, "upper_mark_eV": -1.6}, "Zn 3d": {"electrons_per_atom": 9.9, "centre_eV": -7.55, "lower_mark_eV": -7.9, "upper_mark_eV": -7.1}, "Ga 4s": {"electrons_per_atom": 1.3, "centre_eV": -6.49, "lower_mark_eV": -9.0, "upper_mark_eV": -2.2}, "Ga 4p": {"electrons_per_atom": 2.6, "centre_eV": -2.75, "lower_mark_eV": -6.9, "upper_mark_eV": -0.5}}, "states_at_the_fermi_level_per_eV_per_atom": 0.38, "mean_states_per_eV_per_atom_in_ranges_from_the_fermi_level": {"−1.5 to 0 eV": 0.5, "−0.3 to 0 eV": 0.45, "0 to 0.3 eV": 0.36, "0 to 1.5 eV": 0.32}, "shares_at_the_fermi_level_percent": {"La 5d": 36, "Ga 4p": 35, "Pt 5d": 9, "Ga 4s": 5, "La 4f": 4, "Zn 3d": 1, "the rest": 10}, "states_at_the_fermi_level_per_eV_per_atom_of_its_element": {"La 5d": 0.69, "La 4f": 0.086, "Pt 5d": 0.33, "Zn 3d": 0.015, "Ga 4s": 0.047, "Ga 4p": 0.34}}, "ground_state": {"method": "r²SCAN", "program": "our DFT code", "energy_above_hull_meV_per_atom": 44, "magnetic_order": "none"}, "notes_on_the_results": {"notes": ["Within 1.5 eV of the Fermi level the density of states, per eV and atom and averaged over about 0.1 eV, is highest (0.63) at −0.50 eV. Within 1.5 eV of the Fermi level it is lowest (0.099) at +1.20 eV."]}, "run_times": {"this_property": ["Our DFT code, r²SCAN single point with density of states (10 atoms, 256 k-points, 1,575-point k-mesh for the density of states): 30 s on 16 vCPUs (AMD EPYC)."]}}